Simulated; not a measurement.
{"formula": "Cs3K(O2)3", "space_group": "R-3c", "property": "electric field gradients and quadrupole couplings", "method": {"name": "r²SCAN", "program": "dft", "known_error": "In our tests on 74 crystals, none a known magnet or with a U, 83 quadrupole couplings lay typically 10% from the measured ones, but small ones can be far off, and in four salts with nearly degenerate d orbitals Fe's Mössbauer splittings were mostly 1.6 to 3 times too large."}, "notes": ["The gradients are for atoms at rest. Vzz is the tensor's principal value of largest size. A coupling is the size of eQVzz/h, for the isotope's tabulated quadrupole moment Q (Stone, IAEA, INDC(NDS)-0833, 2021).", "The gradients are those of the magnetic state, whose order, uneven filling of the orbitals or slight distortion can give a site a gradient or an asymmetry that the structure's symmetry forbids. Where it makes a site's atoms differ, the largest is given. An NQR line leaves out the hyperfine field of that order, which would split it.", "The remaining notes are on the crystal's structure and ground state.", "r²SCAN can give a metal moments that are too large, or that the real one lacks, and can choose the wrong order."], "caution": "Some of these results are doubtful; see the notes after them.", "structure": {"cell": {"a": 13.056, "c": 8.87}, "sites": [["Cs", "18e", 0.4465, 0, 0.25], ["K", "6b", 0, 0, 0], ["O", "36f", 0.0292, 0.1872, 0.3181]], "relaxed_in": "r²SCAN", "starting_structure": "a calculated one from the Alexandria database"}, "values": {"sites": {"Cs": {"Vzz_1e21_V_per_m2": -7.21, "asymmetry": 0.74, "isotope": "133Cs", "quadrupole_coupling_size_MHz": 0.598, "highest_NQR_line_MHz": 0.121}, "K": {"Vzz_1e21_V_per_m2": -0.85, "asymmetry": 0.0, "Vzz_axis": "along c", "isotope": "39K", "quadrupole_coupling_size_MHz": 1.23, "highest_NQR_line_MHz": 0.617}, "O": {"Vzz_1e21_V_per_m2": 24.9, "asymmetry": 0.66, "isotope": "17O", "quadrupole_coupling_size_MHz": 15.4, "highest_NQR_line_MHz": 4.32}}}, "ground_state": {"method": "r²SCAN", "program": "dft", "energy_above_hull_meV_per_atom": 36, "magnetic_order": "ferromagnetic", "kind_of_order_is_decided_in_this_method": false}, "notes_on_the_results": {"notes": ["At Cs and O, a coarser mesh of k-points may change the gradient by up to a quarter, or by 0.04 × 10²¹ V/m² where it is small.", "The remaining notes are on the crystal's structure and ground state.", "The magnetic order is undecided, since the lowest states are too close to rank with confidence.", "The crystal's O₂ or O₃ groups have unpaired electrons, which r²SCAN spreads into a band. The superoxides of K, Rb and Cs are really insulators (Kováčik et al., 2012, arXiv:1206.1423), and this crystal may well be one too."]}, "run_times": {"this_property": ["r²SCAN single point with electric field gradients, 2 runs (20 atoms, spin-polarised): 23 s (6×6×6 k-mesh) and 27 s (448 k-points) on 16 vCPUs (AMD EPYC)."]}}